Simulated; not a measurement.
{"formula": "Li2TcF6", "space_group": "P4_2/mnm", "property": "relaxed structure and formation energy", "method": {"name": "r²SCAN", "program": "dft", "known_error": "On oxides and halides in our tests, it missed measured formation enthalpies by 0.07 eV per atom and volumes by 1% on average. Its competing phases and elements may have used any of our builds. Put on one zero, their energies agreed within 0.13 meV per atom in nine of ten, but about one magnetic run in fifty ended in another state."}, "notes": ["A learned potential took the relaxation's first steps, and DFT finished it. No distortion of lower symmetry was looked for, except any that an order of spins or orbitals brings, so the crystal may be unstable against one.", "The hull is built from a list of measured and predicted phases of these elements, in the same method. Most of those were relaxed by a learned potential and then loosely by DFT, which in a few left the potential's cell as it was.", "In our tests the cohesive energies of 22 transition metals missed by 0.4 eV per atom on average, and a compound carries its elements' errors in proportion.", "The density takes Tc's mass number as 98.", "A label such as F1 counts that element's sites, in the structure's order.", "The formation energy is relative to bcc Li, hcp Tc and F₂ molecules.", "Technetium has no stable isotope, so this crystal is radioactive.", "r²SCAN can choose the wrong magnetic order, or give one to a crystal that really has none."], "caution": "Some of these results are doubtful; see the notes after them.", "structure": {"cell": {"a": 4.657, "c": 9.062}, "sites": [["Li", "4e", 0, 0, 0.3378], ["Tc", "2a", 0, 0, 0], ["F", "4f", 0.2955, 0.2955, 0], ["F", "8j", 0.3041, 0.3041, 0.3397]], "relaxed_in": "r²SCAN", "before_relaxation": {"source": "a calculated one from the Open Quantum Materials Database", "space_group": "P4_2/mnm", "cell": {"a": 4.557, "c": 8.895}, "sites": [["Li", "4e", 0, 0, 0.3363], ["Tc", "2a", 0, 0, 0], ["F", "4f", 0.3015, 0.3015, 0], ["F", "8j", 0.2998, 0.2998, 0.3352]]}}, "values": {"formation_energy_eV_per_atom": -2.84, "energy_above_hull_meV_per_atom": 0, "cohesive_energy_eV_per_atom": 4.47, "band_gap_eV": 2.73, "gap_is_direct": true, "least_direct_gap_eV": 2.73, "density_g_per_cm3": 3.82, "volume_Å3_per_atom": 10.92, "magnetic_order": "antiferromagnetic", "kind_of_order_is_decided_in_this_method": false, "net_moment_μB_per_formula_unit": 0.0, "dimensions_of_bonding": 3, "is_polar": false, "nearest_neighbours_Å": {"Tc–F": 1.94, "Li–F": 1.99}, "neighbours": {"Li": "6 F (2 at 1.99, 2 at 2.00 and 2 at 2.06 Å) [LiF₆ octahedron, angles 77 to 99°]", "Tc": "6 F (4 at 1.94 and 2 at 1.95 Å) [TcF₆ octahedron, angles 83 to 97°]", "F1": "1 Tc at 1.95 Å and 2 Li at 1.99 Å", "F2": "1 Tc at 1.94 Å and 2 Li at 2.00 and 2.06 Å"}, "shortest_distances_of_other_pairs_Å": {"Li–Li": 2.94, "Li–Tc": 3.06}, "lowest_mixture_of_other_formulas": [{"formula": "LiTcF5", "space_group": "C2/c", "share_of_atoms": 0.778, "formation_energy_eV_per_atom": -2.655, "structure_is_from": "Alexandria"}, {"formula": "LiF", "space_group": "Fm-3m", "share_of_atoms": 0.222, "formation_energy_eV_per_atom": -3.171, "structure_is_from": "the Materials Project"}], "energy_above_that_mixture_meV_per_atom": -70}, "notes_on_the_results": {"notes": ["The lowest orders that were compared lie within 1 meV per magnetic atom of each other, so in this method the crystal would order only below about 10 K, if at all, unless other pairs of spins couple more strongly.", "Through its 6 F, Li shares edges with 1 Li and 1 Tc, and corners with 4 Li (Li–F–Li 128°) and 4 Tc. Through its 6 F, Tc shares edges with 2 Li, and corners with 8 Li.", "Learned potentials relaxed some other structures of this formula and put them higher, and DFT didn't calculate them. The nearest is in space group P-3m1, and is estimated to lie about 120 meV per atom higher.", "The relaxed crystal is itself among the listed phases, one built by analogy with a form of Li₂RuF₆.", "The magnetic order is undecided, since the lowest states are too close to rank with confidence.", "The gap depends on the order: in r²SCAN and on the same k-points, another state, with a net moment of 3.0 μB per formula unit, has a gap that is 0.07 eV narrower.", "The band gap is direct, at Γ. The valence bands are as high at Z, to within 0.01 eV. The conduction bands are as low at X, to within 0.01 eV.", "Without a U, the gap in r²SCAN of a compound with moments on an open d shell can be several times too narrow."]}, "run_times": {"relaxation_and_ground_state": ["The learned potential PET-MAD, first guess at the structure, which DFT may not use (18 atoms): 11 s on 4 vCPUs (AMD EPYC).", "r²SCAN single point, 9 runs: from 7 s (18 atoms, 36 k-points, light settings) to 27 s (18 atoms, 192 k-points, spin-polarised) on 4 vCPUs (Intel Xeon), summing to 2.1 min.", "r²SCAN single point, 2 runs (spin-polarised): 6 s (18 atoms, 192 k-points) and 15 s (36 atoms, 32 k-points, light settings) on 16 vCPUs.", "r²SCAN relaxation (18 atoms, 75 k-points, spin-polarised, 6 steps): 9 s on 16 vCPUs (Intel Xeon).", "r²SCAN single point with band energies, 2 runs (18 atoms, 192 k-points, spin-polarised): 6 s (bands at 35 k-points) and 20 s (bands at 89 k-points) on 16 vCPUs.", "Together these used 24 vCPU-minutes."]}}